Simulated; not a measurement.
{"formula": "Hf4PSe5", "space_group": "C2/m", "property": "plasma frequency and Fermi velocity", "method": {"name": "r²SCAN", "program": "The DFT code and BoltzTraP2 26.3.1", "known_error": "In our tests on 28 metals, its plasma frequencies missed the measured ones by 13% in the median and were mostly too high, most of all in the magnets Fe and FeSn, at 1.7 and 2.6 times the measured."}, "notes": ["BoltzTraP2 interpolated the bands from 13885 irreducible k-points. The sums over the Fermi surface are at 300 K, without spin–orbit coupling. The plasma frequency is Drude's, unscreened. All electrons are taken to have one mean free path λ, which isn't calculated. Correlations that make electrons heavier are left out."], "structure": {"cell": {"a": 16.412, "b": 3.712, "c": 7.556, "beta": 102.48}, "sites": [["Hf", "4i", 0.1581, 0, 0.0803], ["Hf", "4i", 0.499, 0, 0.7672], ["P", "2a", 0, 0, 0], ["Se", "2c", 0, 0, 0.5], ["Se", "4i", 0.3299, 0, 0.1751], ["Se", "4i", 0.3341, 0, 0.6669]], "relaxed_in": "r²SCAN", "starting_structure": "a calculated one from the Alexandria database"}, "values": {"plasma_frequency_eV": 2.74, "rms_fermi_velocity_1e5_m_per_s": 4.86, "resistivity_times_mean_free_path_1e-16_ohm_m2": 34.2, "lowest_plasma_frequency_eV": 1.52, "highest_plasma_frequency_eV": 3.81, "resistivity_times_mean_free_path_along_best_axis_1e-16_ohm_m2": 18.5, "resistivity_times_mean_free_path_along_worst_axis_1e-16_ohm_m2": 110}, "ground_state": {"method": "r²SCAN", "program": "dft", "energy_above_hull_meV_per_atom": 36, "magnetic_order": "none"}, "notes_on_the_results": {"notes": ["The plasma frequency is 3.81 eV along b, 2.39 at 8° from a and 1.52 at 8° from the normal to the ab plane, with a root mean square of 2.74. On their own k-mesh, these sums have 0.27 states per eV and atom at the Fermi level.", "The resistivity times λ is 18.5 × 10⁻¹⁶ Ω m² along b, 40.9 at 6° from a and 110 at 6° from the normal to the ab plane, with a harmonic mean of 34.2."]}, "run_times": {"this_property": ["r²SCAN single point with band energies, 22 runs (10 atoms, 240 k-points): from 15 s (bands at 112 k-points) to 70 s (bands at 1,736 k-points) on 16 vCPUs (AMD EPYC), summing to 16 min.", "BoltzTraP2, band interpolation and Boltzmann transport, 4 runs (10 atoms, 4 bands): from 2 s (112 irreducible k-points) to 21 s (2,018 irreducible k-points) on 4 vCPUs (AMD EPYC), summing to 30 s.", "BoltzTraP2, band interpolation and Boltzmann transport, 2 runs (10 atoms, 4 bands): 1.7 min (6,421 irreducible k-points) and 13 min (13,885 irreducible k-points) on 32 vCPUs.", "Together these used 12 vCPU-hours."]}}